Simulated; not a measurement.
{"material": "amorphous SiO₂/largely crystalline HfO₂ with an oxide layer of 75% Zr and 25% Dy", "family": "dipole layers between amorphous silica and largely crystalline hafnia", "design": {"dopant": "Dy", "codopant": "Zr", "share": 75}, "added_cations_1e14_per_cm2": {"Dy": 1.81, "Zr": 5.44}, "method": "Learned potentials made this structure. NEP89 quenched the two films, and PET-MAD relaxed them, and then, with every mass set to 25 u, melted the middle of the stack at 5000 K, held it at 3200 K for 4.5 ps, cooled it to 1400 K in 9 ps and then to 100 K, and relaxed it. r²SCAN in our DFT code at 500 eV (PAW, Γ point, dipole correction) then relaxed it for up to 12 steps, towards 0.12 eV/Å. Atoms tagged 0 stayed where the potentials put them, and those tagged 2 moved as one body. The undoped stacks' and crystalline oxides' values were calculated beforehand in our DFT code, with the same PAW files. A threshold shift is the vacuum step of a blank, which is the same stack with a layer of HfO₂, less this stack's. The learned potential is poor for open 4f shells, so it melted Y in place of Dy, and only the DFT relaxation tells the two apart. There Dy is trivalent, with its 4f electrons held in the core, so their levels are left out of the gap.", "check_against_measurements": "This method missed its check: for six elements, differences between mean shifts were 0.32 V off, where 0.25 was allowed and predicting no change gives 0.44. That supports a large change's direction, and not its size. The other quantities are unchecked. Measured with Dy alone, in other stacks: about −0.25 V from a 1 nm cap, of which an unknown share reached the interface (Van Elshocht et al., Journal of Vacuum Science and Technology B 27, 209, 2009). No measured shift was compared for Zr.", "limits": "There is no silicon channel, gate metal or fixed charge, and the layer was put at the interface by hand. The potentials have no explicit long-range electrostatics. PET-MAD's energies favour large dipoles more than r²SCAN's do, so it probably exaggerates differences between layers. The slab's free faces can set its gap. The melt's height is fixed by an assumed volume for each oxide, which the added thickness mostly repeats.", "note": "This is one small glass. Its step scatters from glass to glass by 0.6 to 1.2 V, depending on the layer, so only the mean of many is a prediction. A state's shares are as our DFT code divides it among the atoms, and another division would give other shares.", "caution": "Some of these results are doubtful; see the notes after them.", "zero_of_the_shifts": "The blank only adds HfO₂ to HfO₂, which should shift nothing, yet its vacuum step lies 0.26 ± 0.05 V from that of the stack with no layer, for an unknown cause. So the zero of these shifts is unsure by about that much, and those from the blank were mostly more negative than the measured ones. This layer's mean shift is negative from the blank and positive from the stack with no layer, so the calculation doesn't show which way it moves a threshold.", "threshold_shift_of_all_cells_V": {"mean": -0.199, "standard_error": 0.063, "cells": 128, "mean_from_the_stack_with_no_layer": 0.065}, "r2SCAN": {"vacuum_step_hafnia_less_silica_eV": -0.772, "slab_gap_eV": 4.057, "highest_filled_state_shares": {"Si": 0.0, "O": 0.95, "Hf": 0.05, "Zr": 0.0, "Dy": 0.0}, "lowest_empty_state_shares": {"Si": 0.03, "O": 0.39, "Hf": 0.04, "Zr": 0.51, "Dy": 0.03}, "threshold_shift_V": -0.62, "largest_force_left_eV_per_angstrom": 0.08, "dopants": {"Dy": {"effective_coordination_number": 5.76, "oxygen_bond_angstrom": 2.298, "share_of_its_oxygens_on_Si": 0.5, "share_of_its_oxygens_on_Hf": 0.5}, "Zr": {"effective_coordination_number": 4.48, "oxygen_bond_angstrom": 2.032, "share_of_its_oxygens_on_Si": 0.57, "share_of_its_oxygens_on_Hf": 0.26}}, "Si_O_Si_bridges": 39, "oxygens_on_one_Si": 18, "O_O_bonds": 0}, "structure_from_the_learned_potentials": {"cell_angstrom": [10.5, 10.5, 29.0], "elements": "Si O O O O O O O O O Si Si O Si O O O O O Si O O Si Si Si O O Si O O O O O Si Si Si Si O O O Si O Si O O Si O Si O O O O O O O Si Si O O Si O Si Si O O Si O O O O O Si Hf Hf O Hf Hf O O O Hf O Hf O O O O O O O O O O O Hf Hf O O O O O O O O O O O Hf O O O Hf O Hf Hf O Hf O O Hf O Hf Hf O O Hf O O Hf O O Hf Hf O Hf O O O Hf O Hf O O Hf O O O O O Zr O Zr O O Zr Zr O O O Dy O O O O Zr Zr Dy", "tags": "01001000000011111010000110011010001111010101011010101011001001100001111011121212221222222221112211222112122112121211121212221112211121211112122111111111111111111111111", "positions_angstrom": [[1.001, 0.464, 6.133], [0.707, 9.408, 9.991], [0.733, 9.462, 5.506], [10.414, 1.648, 5.792], [3.026, 8.806, 11.971], [9.079, 9.995, 8.47], [3.467, 5.588, 7.345], [7.79, 6.24, 5.145], [2.524, 7.428, 5.52], [0.857, 7.606, 7.458], [3.625, 1.691, 6.597], [9.263, 5.832, 5.728], [1.488, 0.533, 14.179], [4.559, 9.268, 11.746], [6.166, 2.756, 12.398], [5.788, 3.986, 14.81], [7.976, 6.6, 11.24], [1.061, 4.887, 7.695], [3.109, 0.261, 16.319], [0.24, 6.236, 8.088], [2.949, 3.075, 7.084], [9.174, 3.035, 7.825], [0.988, 7.881, 5.856], [8.968, 5.538, 10.392], [2.72, 4.655, 11.053], [4.939, 6.402, 5.197], [7.831, 2.153, 5.767], [9.524, 2.384, 10.851], [10.239, 6.368, 9.685], [4.55, 7.909, 7.277], [5.008, 1.995, 10.05], [6.599, 3.22, 7.825], [0.977, 0.293, 7.739], [2.572, 4.368, 7.958], [6.527, 2.756, 13.988], [0.044, 0.041, 9.044], [8.982, 6.509, 16.466], [7.484, 8.954, 10.302], [10.41, 6.859, 5.135], [5.608, 7.95, 11.843], [3.802, 6.824, 6.312], [8.065, 2.445, 10.116], [9.294, 2.764, 6.201], [7.948, 4.903, 9.339], [5.089, 1.95, 5.929], [6.711, 7.591, 10.741], [2.613, 4.053, 9.528], [7.906, 3.385, 8.802], [1.773, 3.879, 12.176], [3.947, 0.714, 7.83], [3.64, 1.912, 12.34], [9.305, 6.053, 7.352], [10.427, 1.497, 9.819], [6.349, 5.993, 7.307], [9.678, 4.219, 11.15], [4.786, 2.692, 11.523], [7.565, 9.588, 8.801], [6.233, 4.165, 5.37], [1.673, 8.7, 15.47], [6.339, 5.727, 5.7], [6.504, 0.295, 8.575], [4.979, 0.621, 9.154], [1.696, 10.308, 15.651], [2.498, 0.951, 5.685], [7.126, 8.416, 7.782], [6.422, 2.822, 6.238], [9.533, 4.225, 5.476], [9.79, 1.856, 12.295], [5.812, 6.981, 9.559], [4.273, 4.257, 11.401], [4.621, 9.916, 10.212], [5.906, 7.376, 8.012], [1.982, 3.059, 19.755], [8.94, 2.954, 19.745], [5.328, 9.241, 18.139], [8.856, 7.074, 23.436], [5.393, 8.017, 19.742], [1.852, 8.329, 21.852], [3.63, 9.5, 20.147], [1.855, 0.354, 22.046], [3.604, 9.741, 22.335], [5.354, 8.329, 21.854], [7.092, 5.332, 18.547], [0.108, 5.925, 23.86], [3.604, 3.118, 23.807], [8.855, 5.602, 22.05], [0.105, 8.364, 23.808], [5.353, 3.078, 21.85], [7.101, 3.117, 23.806], [7.104, 8.367, 23.811], [3.606, 0.678, 23.86], [8.869, 9.374, 18.192], [3.494, 4.401, 20.114], [3.513, 6.112, 16.206], [3.605, 4.49, 22.335], [0.105, 9.739, 22.338], [1.823, 4.301, 18.145], [5.452, 6.58, 18.146], [0.105, 3.116, 23.805], [7.104, 0.677, 23.865], [1.855, 3.079, 21.85], [7.082, 9.457, 20.11], [0.13, 4.247, 20.227], [3.605, 5.927, 23.863], [3.571, 7.017, 19.796], [8.854, 8.329, 21.854], [5.357, 0.353, 22.046], [10.402, 0.167, 18.428], [8.253, 9.808, 13.58], [5.354, 5.604, 22.047], [1.324, 5.891, 14.067], [7.104, 9.74, 22.34], [0.272, 1.84, 19.454], [1.856, 7.074, 23.434], [7.02, 10.494, 18.071], [9.242, 7.757, 15.496], [4.873, 2.651, 16.3], [8.854, 0.353, 22.051], [1.745, 9.65, 18.328], [5.355, 1.824, 23.434], [5.254, 4.249, 17.516], [8.854, 1.825, 23.435], [5.354, 7.074, 23.436], [7.103, 5.928, 23.86], [5.398, 1.265, 17.699], [3.687, 0.035, 18.265], [8.968, 4.266, 18.259], [0.105, 0.677, 23.861], [1.856, 1.826, 23.433], [0.114, 6.986, 19.966], [0.025, 9.52, 20.202], [1.839, 8.18, 19.733], [7.103, 4.49, 22.335], [0.319, 0.38, 16.404], [0.106, 4.49, 22.335], [8.387, 1.373, 18.664], [7.216, 4.095, 20.111], [7.16, 6.858, 19.943], [8.827, 8.124, 19.777], [1.857, 5.604, 22.044], [0.176, 5.492, 18.574], [3.601, 8.368, 23.805], [8.854, 3.079, 21.852], [3.592, 5.538, 18.373], [10.416, 5.708, 16.448], [5.125, 10.157, 12.944], [7.328, 10.318, 16.176], [0.436, 3.045, 14.422], [3.194, 2.936, 15.35], [2.296, 2.352, 13.736], [8.896, 6.791, 18.104], [1.679, 6.766, 15.788], [6.56, 7.796, 14.503], [1.774, 6.839, 18.033], [8.695, 7.658, 13.582], [0.035, 4.598, 13.325], [8.897, 5.682, 13.661], [2.258, 6.201, 10.994], [5.763, 1.522, 14.802], [9.583, 1.132, 14.324], [3.099, 1.701, 19.013], [7.589, 5.69, 16.397], [10.372, 7.918, 12.51], [8.073, 2.61, 14.297], [1.373, 8.02, 11.269], [6.479, 9.842, 14.431], [5.625, 6.044, 15.586]]}, "structure_after_r2SCAN": {"cell_angstrom": [10.5, 10.5, 29.0], "elements": "Si O O O O O O O O O Si Si O Si O O O O O Si O O Si Si Si O O Si O O O O O Si Si Si Si O O O Si O Si O O Si O Si O O O O O O O Si Si O O Si O Si Si O O Si O O O O O Si Hf Hf O Hf Hf O O O Hf O Hf O O O O O O O O O O O Hf Hf O O O O O O O O O O O Hf O O O Hf O Hf Hf O Hf O O Hf O Hf Hf O O Hf O O Hf O O Hf Hf O Hf O O O Hf O Hf O O Hf O O O O O Zr O Zr O O Zr Zr O O O Dy O O O O Zr Zr Dy", "tags": "01001000000011111010000110011010001111010101011010101011001001100001111011121212221222222221112211222112122112121211121212221112211121211112122111111111111111111111111", "positions_angstrom": [[1.001, 0.464, 6.133], [0.75, 9.379, 9.94], [0.733, 9.462, 5.506], [10.414, 1.648, 5.792], [3.104, 8.821, 11.978], [9.079, 9.995, 8.47], [3.467, 5.588, 7.345], [7.79, 6.24, 5.145], [2.524, 7.428, 5.52], [0.857, 7.606, 7.458], [3.625, 1.691, 6.597], [9.263, 5.832, 5.728], [1.63, 0.451, 13.925], [4.623, 9.301, 11.734], [6.361, 2.97, 12.203], [6.022, 4.157, 14.611], [8.006, 6.628, 11.205], [1.061, 4.887, 7.695], [3.355, 0.014, 15.965], [0.24, 6.236, 8.088], [2.949, 3.075, 7.084], [9.174, 3.035, 7.825], [0.988, 7.881, 5.856], [8.981, 5.551, 10.368], [2.713, 4.615, 11.036], [4.939, 6.402, 5.197], [7.831, 2.153, 5.767], [9.595, 2.41, 10.816], [10.242, 6.379, 9.671], [4.55, 7.909, 7.277], [5.059, 2.045, 9.998], [6.599, 3.22, 7.825], [0.977, 0.293, 7.739], [2.572, 4.368, 7.958], [6.847, 3.016, 13.761], [0.053, 0.015, 9.036], [9.209, 6.485, 16.24], [7.48, 8.965, 10.299], [10.41, 6.859, 5.135], [5.632, 7.955, 11.84], [3.802, 6.824, 6.312], [8.12, 2.432, 10.103], [9.294, 2.764, 6.201], [7.944, 4.903, 9.34], [5.089, 1.95, 5.929], [6.722, 7.596, 10.732], [2.611, 4.011, 9.513], [7.906, 3.385, 8.802], [1.79, 3.766, 12.111], [3.947, 0.714, 7.83], [3.867, 1.96, 12.35], [9.305, 6.053, 7.352], [10.46, 1.457, 9.822], [6.349, 5.993, 7.307], [9.709, 4.226, 11.081], [4.909, 2.786, 11.461], [7.565, 9.588, 8.801], [6.233, 4.165, 5.37], [1.856, 8.527, 15.107], [6.339, 5.727, 5.7], [6.504, 0.295, 8.575], [4.991, 0.648, 9.144], [1.908, 10.127, 15.334], [2.498, 0.951, 5.685], [7.126, 8.416, 7.782], [6.422, 2.822, 6.238], [9.533, 4.225, 5.476], [9.982, 2.019, 12.287], [5.814, 6.986, 9.56], [4.294, 4.31, 11.356], [4.644, 9.943, 10.204], [5.906, 7.376, 8.012], [2.288, 3.013, 19.43], [9.244, 2.937, 19.47], [5.692, 9.242, 17.762], [9.162, 7.039, 23.135], [5.68, 8.043, 19.419], [2.159, 8.293, 21.551], [3.979, 9.499, 19.798], [2.162, 0.318, 21.746], [3.911, 9.705, 22.035], [5.661, 8.293, 21.553], [7.338, 5.293, 18.289], [0.414, 5.889, 23.559], [3.911, 3.082, 23.506], [9.162, 5.566, 21.749], [0.411, 8.329, 23.508], [5.66, 3.042, 21.55], [7.407, 3.081, 23.505], [7.411, 8.331, 23.51], [3.913, 0.642, 23.559], [9.146, 9.334, 17.886], [3.78, 4.366, 19.81], [3.732, 5.976, 15.915], [3.912, 4.454, 22.035], [0.411, 9.704, 22.037], [2.092, 4.28, 17.857], [5.706, 6.613, 17.802], [0.412, 3.08, 23.504], [7.41, 0.642, 23.564], [2.162, 3.044, 21.55], [7.372, 9.442, 19.804], [0.433, 4.21, 19.933], [3.912, 5.891, 23.562], [3.862, 7.008, 19.505], [9.16, 8.293, 21.553], [5.663, 0.317, 21.745], [10.698, 0.116, 18.171], [8.405, 9.916, 13.313], [5.66, 5.568, 21.746], [1.311, 5.668, 13.847], [7.411, 9.704, 22.039], [0.577, 1.824, 19.121], [2.163, 7.038, 23.133], [7.372, 10.505, 17.731], [9.435, 7.791, 15.344], [5.194, 2.744, 16.062], [9.16, 0.317, 21.75], [2.039, 9.629, 18.072], [5.662, 1.789, 23.133], [5.564, 4.244, 17.367], [9.161, 1.789, 23.135], [5.661, 7.039, 23.135], [7.41, 5.892, 23.559], [5.709, 1.223, 17.29], [3.987, -0.0, 17.901], [9.225, 4.231, 17.982], [0.412, 0.641, 23.56], [2.162, 1.79, 23.133], [0.394, 6.959, 19.696], [0.305, 9.484, 19.904], [2.12, 8.138, 19.431], [7.41, 4.454, 22.034], [0.575, 0.231, 16.148], [0.412, 4.454, 22.034], [8.664, 1.323, 18.477], [7.516, 4.064, 19.844], [7.4, 6.839, 19.658], [9.086, 8.096, 19.491], [2.164, 5.568, 21.743], [0.443, 5.465, 18.312], [3.907, 8.332, 23.505], [9.16, 3.043, 21.551], [3.848, 5.523, 18.107], [10.616, 5.654, 16.201], [5.252, 10.21, 12.884], [7.915, 10.661, 15.838], [0.599, 2.921, 14.508], [3.442, 2.834, 15.252], [2.425, 2.314, 13.67], [9.158, 6.749, 17.872], [1.881, 6.59, 15.462], [6.78, 7.984, 14.425], [2.034, 6.806, 17.744], [8.835, 7.714, 13.457], [-0.102, 4.306, 13.285], [9.006, 5.752, 13.51], [2.281, 6.169, 10.949], [6.209, 1.706, 14.549], [9.707, 1.12, 14.358], [3.395, 1.719, 18.534], [7.814, 5.68, 16.166], [10.516, 8.025, 12.464], [8.429, 3.007, 14.018], [1.477, 8.017, 11.22], [6.717, 10.017, 14.263], [5.849, 6.222, 15.43]]}, "notes_on_the_results": {"known_limit": "Where our DFT code holds a lanthanide's 4f shell in the core, it uses pslibrary's PAW files with an added f projector. That projector was set by agreement with VASP, so a repeat in VASP isn't wholly independent. "}, "run_times": ["melt and quench of 2 cells with the learned potential PET-MAD, 64 runs (167 atoms): 2,020 to 5,222 s each on 4 vCPUs (AMD EPYC, Intel Xeon).", "r²SCAN relaxation in our DFT code, 128 runs (167 atoms): 122 to 805 s each on 16 vCPUs (AMD EPYC, Intel Xeon).", "HSE06 single point in our DFT code, 4 runs (167 atoms): 458 to 646 s each on 16 vCPUs (AMD EPYC)."]}